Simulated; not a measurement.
{"formula": "GeSiAsP", "space_group": "P3m1", "property": "band gap", "method": {"name": "HSE06, without phonons or spin–orbit coupling, but for the values that name the coupling", "program": "dft", "known_error": "In our tests on 27 semiconductors to which it gave under 1 eV, HSE06 missed the measured gap by 0.2 eV on average."}, "structure": {"cell": {"a": 3.648, "c": 7.765}, "sites": [["Ge", "1a", 0, 0, 0], ["Si", "1a", 0, 0, 0.3059], ["As", "1b", "1/3", "2/3", 0.8506], ["P", "1c", "2/3", "1/3", 0.4272]], "relaxed_in": "r²SCAN+rVV10", "starting_structure": "a calculated one from the Alexandria database"}, "values": {"band_gap_eV": 0.72, "gap_type": "indirect", "valence_top_at": "A", "conduction_bottom_at": "L", "least_direct_gap_eV": 1.75, "least_direct_gap_at": "A", "band_gap_with_spin_orbit_eV": 0.71}, "ground_state": {"method": "r²SCAN+rVV10", "program": "dft", "energy_above_hull_meV_per_atom": 53, "band_gap_eV": 0.34, "magnetic_order": "none"}, "notes_on_the_results": {"notes": ["The gap with spin–orbit coupling is HSE06's, less the 0.01 eV that the coupling takes from the gap in r²SCAN on this structure."]}, "run_times": {"this_property": ["HSE06 single point with band energies (4 atoms, 243 k-points, bands at 3 k-points): 16 s on 16 vCPUs (AMD EPYC).", "r²SCAN single point, 2 runs (4 atoms): 5 s (144 k-points) and 6 s (500 k-points) on 4 vCPUs (AMD EPYC).", "r²SCAN single point with band energies, 3 runs (4 atoms, 243 k-points): from 5 s (bands at 9 k-points) to 9 s (bands at 192 k-points) on 4 vCPUs (AMD EPYC), summing to 21 s.", "r²SCAN+SOC single point with band energies (4 atoms, 243 k-points, with a search for the band edges over many further k-points): 9 s on 16 vCPUs (AMD EPYC).", "Together these used 8.8 vCPU-minutes.", "Of these, the runs added for a study of the band edges with spin–orbit coupling (methods run: r²SCAN, r²SCAN+SOC) used 4.5 vCPU-minutes.", "A calculation may also rest on runs that weren't added for it."]}}